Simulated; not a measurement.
{"property": "migration barrier of a dopant or an impurity", "host": "BeO", "host_structure": "wurtzite", "guest": "He", "defect": "interstitial He", "charge": 0, "unpaired_electrons": 0, "choice_of_charge": "Only this charge was tried. It needn't be the stable one at a given Fermi level.", "definition": "The highest point of the lowest path that was found on which the guest can travel without end in at least one direction, counted from the defect's lowest form (a form is a relaxed local minimum), at a fixed charge and spin. As for diffusion in equilibrium, the path needn't pass through that form, though a guest that starts there has to get out of it first. The guest may take a host atom's site while that atom stays beside it (within 3.3 Å for the lowest form, unless the path has a lower one, and about 4.6 Å on the way, or 0.3 Å more in the larger cell). It leaves out the energy to form the defect, and any trapping at others.", "method": "Plane-wave PAW DFT in our DFT code, on the host's r²SCAN lattice, with the supercell fixed and all atoms free. Forms were relaxed from many starts and joined by climbing-image elastic bands, in r²SCAN at 420 eV, in 144 sites with one mean-value k-point. The search then went on from its low forms and hops in 432 sites with the Γ point. In all it took 40 relaxations and 23 bands in r²SCAN. r²SCAN's barrier is from single points on the deciding structures, at 520 eV with one mean-value k-point. HSE06's adds to each of those the change from r²SCAN to HSE06 in the 144-site cell, where both relaxed the forms and the bands. HSE06 had no search of its own. The barrier has no spin polarisation. Single points at 420 eV, with the searches' k-points, then tested the lowest form and the highest saddle against r²SCAN's triplet and, if that lay under 2.5 eV above, against a start with opposite spins. Warnings about magnetism can come from those. There is no zero-point, thermal, spin–orbit or added dispersion term.", "known_errors": "Against measured barriers of interstitials, r²SCAN missed 13 in covalent semiconductors, mostly silicon, by 0.11 eV on average (at worst 0.75 too low); 5 of H, Li and He in TiO₂, SnO₂ and In₂O₃ by 0.42 eV on average (at worst 1.15 too low); and 10 loosely measured ones, most in nitrides, by 0.43 eV on average (at worst 1.15 too low). HSE06 did about as well. None was of a halogen or in HfO₂, ZrO₂ or Al₂O₃, and a measured barrier can include trapping or be along a harder direction. The search can miss a lower form or path. A second one, with other random starts and twice the effort, moved 3 of 97 barriers by over 0.1 eV. VASP, on the same structures, came within 0.02 eV of 18 r²SCAN barriers of closed-shell defects in hosts with a gap, on average, and 0.11 at worst.", "migration_barrier_eV": {"r2SCAN": 1.85, "HSE06": 1.82}, "r2SCAN_barrier_is_for_travel": "along [0 0 1]", "directions": {"about": "These are r²SCAN's as relaxed, and those by extent count from form A. Directions and planes are in the conventional cell, and stand for their equivalents, which together may span more dimensions than one path does. All but the lowest had a lighter search, and so are upper bounds.", "r2SCAN_barriers_by_extent_of_travel_eV": {"along [0 0 1]": 1.85, "in all three dimensions": 2.03}}, "path": {"about": "Structures and energies here are r²SCAN's as relaxed, before the final single points, and energies count from form A. A letter stands for all of a form's copies by symmetry, and a hop may be taken either way. Up to five of the lowest forms are listed, with those on the path. Other atoms than those named may lie well off their sites.", "forms": {"A": {"r2SCAN_energy_eV": 0.0, "is": "He between the sites. Nearest to the guest are 3 Be at 1.73 Å and 6 O at 1.91 to 1.99 Å."}, "B": {"r2SCAN_energy_eV": 2.11, "is": "He between the sites. Nearest to the guest are 1 Be at 1.33 Å, 4 O at 1.68 to 1.81 Å and 3 Be at 1.91 Å."}}, "hops": [{"hop": 1, "between": ["A", "A"], "largest_moves": "He by 2.2 Å", "r2SCAN_energies_along_it_eV": [0.0, 0.8, 1.85, 1.38, 0.34, 0.0], "is_the_highest": true}], "a_sequence_of_hops_that_repeats": [1], "at_the_highest_saddle": "Nearest to the guest are 3 Be at 1.71 Å and 3 O at 1.74 Å."}, "r2SCAN_as_relaxed_by_sites_in_the_supercell_eV": {"144": 1.88, "432": 1.85, "144, for the larger cell's form and saddle": 1.88}, "structures": {"about": "The cells are the host's r²SCAN ones. The atoms are those within 4.5 Å of the guest, in Å from it, as r²SCAN relaxed them. The saddle needn't lie beside the lowest form.", "space_group": "P6_3mc (186)", "conventional_cell_ang": [[2.69, 0.0, 0.0], [-1.345, 2.33, 0.0], [0.0, 0.0, 4.37]], "supercell_ang": [[0.0, 13.979, 0.0], [-12.106, 6.99, 0.0], [0.0, 0.0, 17.479]], "lowest_form": ["He 0.00 0.00 0.00", "Be 0.00 1.60 -0.66", "Be 1.39 -0.80 -0.66", "Be -1.39 -0.80 -0.66", "O -1.39 -0.80 1.04", "O 1.39 -0.80 1.04", "O 0.00 1.60 1.04", "O 1.38 0.79 -1.20", "O -1.38 0.79 -1.20", "O 0.00 -1.59 -1.20", "Be 1.36 0.79 1.57", "Be 0.00 -1.57 1.57", "Be -1.36 0.79 1.57", "Be -2.70 1.56 -0.64", "Be 0.00 -3.12 -0.64", "Be 2.70 1.56 -0.64", "Be -1.35 0.78 -2.83", "Be 0.00 -1.56 -2.83", "Be 1.35 0.78 -2.83", "O -2.70 1.56 1.01", "O 2.70 1.56 1.01", "O 0.00 -3.11 1.01", "O 0.00 3.12 -1.18", "O 2.71 -1.56 -1.18", "O -2.71 -1.56 -1.18", "Be 0.00 3.13 1.56", "Be -2.71 -1.56 1.56", "Be 2.71 -1.56 1.56", "O -1.35 0.78 3.21", "O 0.00 -1.56 3.21", "O 1.35 0.78 3.21", "O 0.00 1.56 -3.36", "O -1.35 -0.78 -3.36", "O 1.35 -0.78 -3.36", "Be 0.00 1.56 3.74", "Be -1.35 -0.78 3.74", "Be 1.35 -0.78 3.74", "Be 1.35 3.89 -0.63", "Be -1.35 3.89 -0.63", "Be -4.05 -0.78 -0.63", "Be 4.05 -0.78 -0.63", "Be -2.70 -3.12 -0.63", "Be 2.70 -3.12 -0.63", "Be 0.00 3.11 -2.83", "Be -2.69 -1.56 -2.83", "Be 2.70 -1.56 -2.83", "O -1.35 3.89 1.02", "O 1.35 3.89 1.02", "O -4.05 -0.78 1.02", "O -2.70 -3.11 1.02", "O 4.05 -0.78 1.02", "O 2.70 -3.11 1.02", "O 2.69 3.11 -1.17", "O 4.04 0.78 -1.17", "O -2.69 3.11 -1.17", "O -4.04 0.78 -1.17", "O -1.35 -3.89 -1.17", "O 1.35 -3.89 -1.17", "Be -2.69 3.11 1.55", "Be -4.04 0.78 1.55", "Be 2.69 3.11 1.55", "Be 4.04 0.78 1.55", "Be 1.35 -3.89 1.55", "Be -1.35 -3.89 1.55", "O 0.00 3.12 3.21", "O -2.70 -1.56 3.21", "O 2.70 -1.56 3.21"], "highest_saddle": ["He 0.00 0.00 0.00", "Be 1.42 -0.82 0.48", "Be 0.00 1.64 0.48", "Be -1.42 -0.82 0.48", "O 0.00 -1.74 -0.06", "O -1.51 0.87 -0.06", "O 1.51 0.87 -0.06", "Be 1.39 0.80 -1.69", "Be 0.00 -1.61 -1.69", "Be -1.39 0.80 -1.69", "O -1.35 -0.78 2.11", "O 1.35 -0.78 2.11", "O 0.00 1.56 2.11", "O 1.34 -0.78 -2.21", "O -1.34 -0.78 -2.21", "O 0.00 1.55 -2.21", "Be 0.00 -1.57 2.65", "Be -1.36 0.78 2.65", "Be 1.36 0.78 2.65", "O 2.72 -1.57 -0.05", "O 0.00 3.14 -0.05", "O -2.72 -1.57 -0.05", "Be 0.00 -3.20 0.49", "Be -2.77 1.60 0.49", "Be 2.77 1.60 0.49", "Be 2.70 -1.56 -1.70", "Be -2.70 -1.56 -1.70", "Be 0.00 3.11 -1.70", "O 0.00 -3.13 2.14", "O -2.71 1.57 2.14", "O 2.71 1.57 2.14", "O 0.00 -3.14 -2.25", "O -2.72 1.57 -2.25", "O 2.72 1.57 -2.25", "Be -2.70 -1.56 2.67", "Be 2.70 -1.56 2.67", "Be 0.00 3.11 2.67", "Be 4.06 -0.77 0.48", "Be -1.36 3.90 0.48", "Be 1.36 3.90 0.48", "Be -2.69 -3.13 0.48", "Be 2.69 -3.13 0.48", "Be -4.06 -0.77 0.48", "O -1.36 -3.93 -0.05", "O 1.36 -3.93 -0.05", "O 4.08 0.78 -0.05", "O -4.08 0.78 -0.05", "O -2.72 3.15 -0.05", "O 2.72 3.15 -0.05", "Be 0.00 1.55 -3.87", "Be -1.34 -0.78 -3.87", "Be 1.34 -0.78 -3.87", "Be -1.35 -3.90 -1.70", "Be 1.35 -3.90 -1.70", "Be 4.05 0.78 -1.70", "Be -2.71 3.12 -1.70", "Be 2.71 3.12 -1.70", "Be -4.05 0.78 -1.70"]}, "warnings_in_any_run_including_those_set_aside": {"cutoff_below_recommended": "The cutoff of 420 eV is below the recommended 700 eV.", "lost_moment": "An atom or the cell lost its initial magnetic moment."}, "run_times": ["a first look at one charge, with several r²SCAN relaxations side by side, in our DFT code (145 atoms): 113 s on 16 vCPUs (AMD EPYC).", "a stretch of the search, which is many r²SCAN relaxations and elastic bands, in our DFT code, 2 runs (145 to 433 atoms): 1,547 to 1,742 s each on 16 vCPUs (AMD EPYC).", "r²SCAN single point, in our DFT code, 2 runs (145 atoms): 12 to 19 s each on 16 vCPUs (AMD EPYC).", "r²SCAN single point, at the higher cutoff and on the finer mesh, in our DFT code, 3 runs (433 atoms): 52 to 85 s each on 16 vCPUs (AMD EPYC).", "relaxations in r²SCAN and then in HSE06, in our DFT code (145 atoms): 127 s on 16 vCPUs (AMD EPYC).", "elastic bands in r²SCAN and then in HSE06, with their ends' relaxations, in our DFT code, 2 runs (145 atoms): 307 to 615 s each on 16 vCPUs (AMD EPYC).", "HSE06 single point, in our DFT code (145 atoms): 167 s on 16 vCPUs (AMD EPYC).", "r²SCAN single points that test a closed shell against spin-polarised states, in our DFT code, 3 runs (145 to 433 atoms): 57 to 152 s each on 16 vCPUs (AMD EPYC)."]}